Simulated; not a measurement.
{"material": "amorphous SiO₂/largely crystalline HfO₂ with an oxide layer of 75% Ti and 25% Pr", "family": "dipole layers between amorphous silica and largely crystalline hafnia", "design": {"dopant": "Ti", "codopant": "Pr", "share": 25}, "added_cations_1e14_per_cm2": {"Pr": 1.81, "Ti": 5.44}, "method": "Learned potentials made this structure. NEP89 quenched the two films, and PET-MAD relaxed them, and then, with every mass set to 25 u, melted the middle of the stack at 5000 K, held it at 3200 K for 4.5 ps, cooled it to 1400 K in 9 ps and then to 100 K, and relaxed it. r²SCAN in our DFT code at 500 eV (PAW, Γ point, dipole correction) then relaxed it for up to 12 steps, towards 0.12 eV/Å. Atoms tagged 0 stayed where the potentials put them, and those tagged 2 moved as one body. The undoped stacks' and crystalline oxides' values were calculated beforehand in our DFT code, with the same PAW files. A threshold shift is the vacuum step of a blank, which is the same stack with a layer of HfO₂, less this stack's. The learned potential is poor for open 4f shells, so it melted La in place of Pr, and only the DFT relaxation tells the two apart. There Pr is trivalent, with its 4f electrons held in the core, so their levels are left out of the gap.", "check_against_measurements": "This method missed its check: for six elements, differences between mean shifts were 0.32 V off, where 0.25 was allowed and predicting no change gives 0.44. That supports a large change's direction, and not its size. The other quantities are unchecked. No measured shift was compared for Pr. Measured with Ti alone, in other stacks: about +0.25 V for 1 nm of its oxide (Maeng et al., Applied Physics Letters 96, 082905, 2010).", "limits": "There is no silicon channel, gate metal or fixed charge, and the layer was put at the interface by hand. The potentials have no explicit long-range electrostatics. PET-MAD's energies favour large dipoles more than r²SCAN's do, so it probably exaggerates differences between layers. The slab's free faces can set its gap. The melt's height is fixed by an assumed volume for each oxide, which the added thickness mostly repeats.", "note": "This is one small glass. Its step scatters from glass to glass by 0.6 to 1.2 V, depending on the layer, so only the mean of many is a prediction. A state's shares are as our DFT code divides it among the atoms, and another division would give other shares.", "caution": "Some of these results are doubtful; see the notes after them.", "zero_of_the_shifts": "The blank only adds HfO₂ to HfO₂, which should shift nothing, yet its vacuum step lies 0.26 ± 0.05 V from that of the stack with no layer, for an unknown cause. So the zero of these shifts is unsure by about that much, and those from the blank were mostly more negative than the measured ones. This layer's mean shift is negative from the blank and positive from the stack with no layer, so the calculation doesn't show which way it moves a threshold.", "threshold_shift_of_all_cells_V": {"mean": -0.144, "standard_error": 0.068, "cells": 127, "mean_from_the_stack_with_no_layer": 0.122}, "r2SCAN": {"vacuum_step_hafnia_less_silica_eV": -1.838, "slab_gap_eV": 3.732, "highest_filled_state_shares": {"O": 0.95, "Si": 0.02, "Hf": 0.02, "Ti": 0.01, "Pr": 0.0}, "lowest_empty_state_shares": {"O": 0.19, "Si": 0.01, "Hf": 0.01, "Ti": 0.78, "Pr": 0.0}, "threshold_shift_V": 0.424, "largest_force_left_eV_per_angstrom": 0.091, "dopants": {"Pr": {"effective_coordination_number": 5.98, "oxygen_bond_angstrom": 2.416, "share_of_its_oxygens_on_Si": 0.27, "share_of_its_oxygens_on_Hf": 0.55}, "Ti": {"effective_coordination_number": 4.08, "oxygen_bond_angstrom": 1.854, "share_of_its_oxygens_on_Si": 0.28, "share_of_its_oxygens_on_Hf": 0.68}}, "Si_O_Si_bridges": 42, "oxygens_on_one_Si": 13, "O_O_bonds": 0}, "structure_from_the_learned_potentials": {"cell_angstrom": [10.5, 10.5, 29.0], "elements": "O O O O O Si Si O Si Si Si O Si Si O O O Si O Si Si O O Si Si Si O O O O O Si O O O O O O O O Si O O O Si O O O O O O O O Si O O O Si Si O Si Si Si O Si O Si O O O O O Hf O O O Hf O Hf O O O O O O O Hf O O O Hf Hf O O O O Hf O O O O O O Hf Hf O Hf O Hf O O Hf O O Hf Hf O O Hf O Hf O Hf O Hf O Hf O O Hf O Hf O O Hf O O O O O O O Hf Hf Ti Ti O O O Pr Pr O O O O O O O O Ti O Ti O Ti O O Ti", "tags": "10101100000011110010110100110001001100111010000101011100101101001011011021122222121211221221222121211111111222211122211221121112221212122121121111111111111111111111111", "positions_angstrom": [[4.336, 9.632, 11.588], [6.463, 9.793, 5.249], [6.707, 5.246, 12.335], [7.145, 3.904, 5.63], [3.988, 5.336, 12.485], [9.436, 0.855, 9.046], [5.062, 9.721, 6.087], [4.737, 3.018, 6.173], [2.286, 0.317, 6.166], [1.471, 7.931, 7.435], [6.609, 5.971, 8.522], [3.157, 4.156, 7.903], [2.478, 5.286, 11.861], [7.947, 5.604, 11.258], [5.26, 7.273, 11.337], [2.656, 0.839, 13.185], [5.326, 6.929, 8.147], [5.747, 4.28, 6.364], [1.614, 6.627, 12.135], [3.699, 2.698, 7.362], [5.701, 8.818, 11.294], [4.291, 1.568, 11.228], [3.79, 0.089, 5.53], [4.063, 0.487, 12.46], [8.681, 3.822, 6.198], [6.807, 9.943, 8.516], [6.346, 9.155, 9.842], [1.5, 9.208, 11.471], [4.597, 8.189, 5.977], [6.177, 4.528, 7.915], [0.676, 4.201, 8.542], [3.483, 1.537, 9.82], [8.748, 3.639, 7.817], [8.982, 10.395, 5.31], [9.019, 4.606, 10.439], [7.007, 6.063, 10.036], [1.889, 9.407, 6.878], [8.011, 6.479, 7.801], [9.753, 2.268, 9.786], [7.812, 0.626, 9.078], [2.163, 4.119, 9.182], [4.516, 2.015, 8.581], [1.641, 4.069, 12.452], [9.978, 0.842, 7.526], [9.97, 1.032, 5.91], [5.452, 10.163, 7.626], [8.366, 7.775, 5.487], [2.316, 2.67, 9.901], [2.732, 6.909, 7.183], [10.38, 10.296, 9.824], [0.962, 0.732, 5.302], [9.434, 9.462, 16.547], [2.611, 0.154, 9.578], [1.598, 8.133, 12.649], [9.45, 2.54, 5.55], [2.49, 1.681, 7.04], [0.248, 8.31, 13.595], [7.912, 9.303, 5.828], [1.369, 9.63, 9.927], [1.371, 8.27, 9.029], [9.066, 6.73, 6.541], [5.36, 6.205, 12.554], [4.341, 6.862, 6.838], [4.889, 5.607, 5.933], [8.68, 8.001, 16.554], [9.337, 5.275, 5.86], [9.672, 3.768, 9.161], [6.602, 5.258, 16.549], [0.046, 7.358, 6.872], [2.566, 5.256, 10.227], [2.253, 2.943, 15.176], [7.828, 9.237, 7.461], [9.649, 9.317, 22.211], [7.309, 8.148, 17.542], [9.565, 2.727, 15.182], [0.262, 0.567, 21.932], [6.981, 7.566, 23.302], [5.829, 2.316, 23.741], [4.39, 2.315, 22.222], [3.021, 9.308, 23.684], [6.956, 9.241, 19.806], [0.577, 5.817, 23.747], [6.985, 0.518, 18.052], [5.83, 5.82, 23.741], [7.371, 2.392, 16.416], [9.072, 4.355, 17.809], [6.981, 4.067, 23.307], [3.02, 5.811, 23.695], [1.272, 1.542, 20.067], [0.263, 4.065, 21.935], [9.646, 2.317, 22.214], [0.214, 5.669, 18.2], [2.984, 0.565, 21.736], [5.51, 4.065, 21.926], [3.021, 2.307, 23.7], [9.59, 1.074, 17.974], [9.648, 5.817, 22.21], [9.016, 2.368, 20.045], [0.578, 2.314, 23.751], [5.189, 9.162, 15.849], [6.317, 3.538, 18.735], [2.183, 8.842, 16.031], [4.725, 2.513, 16.327], [3.881, 7.714, 15.157], [8.976, 0.99, 16.004], [6.757, 9.158, 12.495], [3.072, 7.7, 19.588], [5.511, 7.563, 21.916], [4.392, 5.813, 22.221], [2.987, 7.553, 21.736], [8.268, 2.32, 23.679], [8.205, 7.635, 19.57], [9.473, 9.297, 20.051], [4.211, 5.705, 20.084], [1.729, 7.562, 23.321], [1.728, 4.062, 23.327], [8.237, 4.067, 21.722], [1.76, 6.216, 19.31], [5.458, 5.567, 18.105], [8.237, 0.571, 21.722], [6.978, 0.567, 23.305], [9.421, 7.244, 17.957], [8.369, 0.389, 19.565], [8.268, 9.317, 23.672], [2.899, 4.135, 19.681], [2.005, 1.364, 17.711], [2.963, 0.503, 19.465], [2.985, 4.054, 21.743], [0.578, 9.314, 23.748], [4.394, 9.313, 22.213], [4.493, 0.482, 17.96], [1.73, 0.563, 23.323], [1.994, 9.242, 19.145], [0.265, 7.567, 21.927], [8.074, 4.183, 19.622], [5.83, 9.317, 23.735], [8.269, 5.82, 23.674], [3.915, 2.402, 20.018], [8.239, 7.564, 21.72], [3.711, 4.448, 17.847], [6.935, 5.987, 19.445], [5.508, 0.567, 21.92], [8.211, 4.17, 15.99], [5.678, 9.326, 18.213], [0.577, 2.052, 18.59], [5.862, 2.092, 17.557], [8.834, 5.312, 14.447], [8.806, 6.694, 12.097], [2.888, 8.35, 13.586], [0.806, 2.34, 13.456], [3.276, 0.795, 15.669], [4.536, 7.484, 18.054], [1.027, 3.844, 18.891], [3.578, 5.802, 15.496], [7.843, 7.952, 14.998], [10.03, 7.31, 15.686], [0.347, 0.346, 15.052], [5.075, 0.357, 13.752], [7.639, 0.153, 14.783], [9.091, 6.977, 13.944], [1.159, 5.156, 16.548], [6.423, 9.519, 14.268], [9.442, 5.755, 20.064], [2.731, 4.384, 16.167], [4.362, 9.363, 20.034], [5.384, 7.124, 13.913], [0.511, 9.032, 15.404]]}, "structure_after_r2SCAN": {"cell_angstrom": [10.5, 10.5, 29.0], "elements": "O O O O O Si Si O Si Si Si O Si Si O O O Si O Si Si O O Si Si Si O O O O O Si O O O O O O O O Si O O O Si O O O O O O O O Si O O O Si Si O Si Si Si O Si O Si O O O O O Hf O O O Hf O Hf O O O O O O O Hf O O O Hf Hf O O O O Hf O O O O O O Hf Hf O Hf O Hf O O Hf O O Hf Hf O O Hf O Hf O Hf O Hf O Hf O O Hf O Hf O O Hf O O O O O O O Hf Hf Ti Ti O O O Pr Pr O O O O O O O O Ti O Ti O Ti O O Ti", "tags": "10101100000011110010110100110001001100111010000101011100101101001011011021122222121211221221222121211111111222211122211221121112221212122121121111111111111111111111111", "positions_angstrom": [[4.382, 9.511, 11.471], [6.463, 9.793, 5.249], [6.76, 5.168, 12.284], [7.145, 3.904, 5.63], [4.052, 5.184, 12.476], [9.448, 0.819, 9.048], [5.062, 9.721, 6.087], [4.737, 3.018, 6.173], [2.286, 0.317, 6.166], [1.471, 7.931, 7.435], [6.609, 5.971, 8.522], [3.157, 4.156, 7.903], [2.534, 5.174, 11.862], [7.991, 5.552, 11.215], [5.208, 7.132, 11.259], [2.766, 0.636, 13.135], [5.326, 6.929, 8.147], [5.747, 4.28, 6.364], [1.706, 6.531, 12.161], [3.699, 2.698, 7.362], [5.718, 8.656, 11.189], [4.332, 1.476, 11.199], [3.79, 0.089, 5.53], [4.163, 0.336, 12.382], [8.681, 3.822, 6.198], [6.807, 9.943, 8.516], [6.377, 9.048, 9.772], [1.571, 9.128, 11.453], [4.597, 8.189, 5.977], [6.177, 4.528, 7.915], [0.676, 4.201, 8.542], [3.494, 1.501, 9.805], [8.748, 3.639, 7.817], [8.982, 10.395, 5.31], [9.036, 4.55, 10.415], [7.051, 6.065, 10.023], [1.889, 9.407, 6.878], [8.011, 6.479, 7.801], [9.779, 2.236, 9.761], [7.819, 0.604, 9.109], [2.164, 4.09, 9.176], [4.516, 2.015, 8.581], [1.679, 3.969, 12.436], [9.978, 0.842, 7.526], [9.97, 1.032, 5.91], [5.452, 10.163, 7.626], [8.366, 7.775, 5.487], [2.329, 2.635, 9.888], [2.732, 6.909, 7.183], [10.396, 10.259, 9.832], [0.962, 0.732, 5.302], [9.553, 9.16, 16.453], [2.612, 0.125, 9.569], [1.707, 8.051, 12.626], [9.45, 2.54, 5.55], [2.49, 1.681, 7.04], [0.343, 8.198, 13.545], [7.912, 9.303, 5.828], [1.386, 9.59, 9.924], [1.376, 8.241, 9.027], [9.066, 6.73, 6.541], [5.397, 6.093, 12.493], [4.341, 6.862, 6.838], [4.889, 5.607, 5.933], [8.836, 7.677, 16.423], [9.337, 5.275, 5.86], [9.686, 3.733, 9.141], [6.807, 4.938, 16.391], [0.046, 7.358, 6.872], [2.604, 5.198, 10.233], [2.459, 2.67, 15.089], [7.828, 9.237, 7.461], [9.821, 8.977, 22.041], [7.464, 7.784, 17.406], [9.721, 2.411, 15.033], [0.434, 0.227, 21.762], [7.153, 7.226, 23.132], [6.001, 1.977, 23.571], [4.562, 1.975, 22.052], [3.193, 8.968, 23.514], [7.143, 8.932, 19.639], [0.749, 5.477, 23.577], [7.228, 0.16, 17.808], [6.002, 5.48, 23.571], [7.564, 2.102, 16.265], [9.263, 4.009, 17.658], [7.154, 3.727, 23.137], [3.192, 5.472, 23.525], [1.408, 1.151, 19.877], [0.435, 3.725, 21.765], [9.819, 1.977, 22.044], [0.383, 5.333, 18.092], [3.156, 0.225, 21.566], [5.682, 3.725, 21.755], [3.193, 1.967, 23.53], [9.795, 0.776, 17.817], [9.82, 5.477, 22.04], [9.16, 2.029, 19.89], [0.75, 1.974, 23.581], [5.324, 8.955, 15.761], [6.484, 3.21, 18.577], [2.349, 8.602, 16.051], [4.965, 2.165, 16.143], [3.971, 7.511, 15.156], [9.087, 0.675, 15.881], [6.814, 8.93, 12.365], [3.26, 7.375, 19.412], [5.683, 7.223, 21.746], [4.564, 5.473, 22.051], [3.159, 7.213, 21.566], [8.44, 1.981, 23.509], [8.365, 7.302, 19.41], [9.66, 8.957, 19.874], [4.407, 5.382, 19.91], [1.902, 7.222, 23.15], [1.9, 3.722, 23.157], [8.409, 3.727, 21.552], [1.956, 5.895, 19.142], [5.654, 5.259, 17.921], [8.409, 0.231, 21.552], [7.15, 0.228, 23.135], [9.585, 6.896, 17.807], [8.58, 0.048, 19.38], [8.441, 8.978, 23.502], [3.113, 3.809, 19.508], [2.254, 1.079, 17.562], [3.144, 0.171, 19.312], [3.157, 3.715, 21.573], [0.751, 8.975, 23.578], [4.566, 8.973, 22.043], [4.706, 0.193, 17.849], [1.902, 0.223, 23.153], [2.176, 8.92, 19.012], [0.437, 7.228, 21.756], [8.238, 3.834, 19.453], [6.002, 8.977, 23.564], [8.441, 5.481, 23.504], [4.093, 2.07, 19.872], [8.412, 7.225, 21.549], [3.91, 4.119, 17.664], [7.115, 5.651, 19.276], [5.68, 0.227, 21.75], [8.422, 3.868, 15.818], [5.86, 9.021, 18.048], [0.793, 1.733, 18.393], [6.052, 1.754, 17.394], [9.03, 5.035, 14.29], [8.882, 6.632, 12.026], [2.983, 8.257, 13.594], [0.969, 2.139, 13.419], [3.453, 0.5, 15.524], [4.686, 7.166, 17.832], [1.233, 3.518, 18.773], [3.724, 5.578, 15.375], [7.992, 7.644, 14.891], [10.216, 7.043, 15.562], [0.535, 0.098, 15.039], [5.192, 0.138, 13.652], [7.798, -0.18, 14.623], [9.27, 6.73, 13.846], [1.29, 4.854, 16.409], [6.518, 9.232, 14.14], [9.619, 5.411, 19.907], [2.885, 4.144, 16.032], [4.556, 9.017, 19.866], [5.463, 7.043, 13.834], [0.677, 8.8, 15.365]]}, "notes_on_the_results": {"known_limit": "Where our DFT code holds a lanthanide's 4f shell in the core, it uses pslibrary's PAW files with an added f projector. That projector was set by agreement with VASP, so a repeat in VASP isn't wholly independent. "}, "run_times": ["melt and quench of 2 cells with the learned potential PET-MAD, 64 runs (167 atoms): 2,218 to 6,392 s each on 4 vCPUs (AMD EPYC, Intel Xeon).", "r²SCAN relaxation in our DFT code, 128 runs (167 atoms): 130 to 1,013 s each on 16 vCPUs (AMD EPYC, Intel Xeon).", "HSE06 single point in our DFT code, 4 runs (167 atoms): 500 to 757 s each on 16 vCPUs (AMD EPYC)."]}